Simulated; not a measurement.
{"formula": "YPd3O6", "space_group": "Cmmm", "property": "altermagnetism and spin splitting", "method": {"name": "r²SCAN", "program": "dft", "known_error": "Its classing of a given order agreed with a second analysis for all 137 antiferromagnets in our tests, so it is as sure as the calculated order and structure."}, "notes": ["These values belong to the calculated collinear order, which may well not be the real one, and another order would have others.", "The remaining notes are on the crystal's structure and ground state.", "Without a U, r²SCAN can turn an insulating oxide or halide with moments into a metal.", "r²SCAN can give a metal moments that are too large, or that the real one lacks, and can choose the wrong order."], "caution": "Some of these results are doubtful; see the notes after them.", "structure": {"cell": {"a": 7.048, "b": 10.047, "c": 3.395}, "sites": [["Y", "2a", 0, 0, 0], ["Pd", "2b", 0.5, 0, 0], ["Pd", "4f", 0.25, 0.25, 0.5], ["O", "4j", 0, 0.1537, 0.5], ["O", "8p", 0.2092, 0.3702, 0]], "relaxed_in": "r²SCAN", "starting_structure": "a calculated one from the Alexandria database"}, "values": {"is_altermagnet": false, "largest_spin_moment_within_a_sphere_μB": 0.2, "best_other_order_less_best_altermagnet_meV_per_magnetic_atom": -3.1}, "ground_state": {"method": "r²SCAN", "program": "dft", "energy_above_hull_meV_per_atom": 42, "magnetic_order": "antiferromagnetic"}, "notes_on_the_results": {"notes": ["In the calculated order, spins are parallel out to 3.39 Å, and opposed in all of the Pd2–Pd2 pairs at 3.52 Å and in all at 4.89 Å. An element's sites are numbered as they come in the structure. The real crystal's pattern can be another.", "It isn't an altermagnet, since a translation takes one spin's atoms to the other's, which makes the two spins' bands the same at every k-point. Of the orders that were searched, the best altermagnet lies within 4 meV per magnetic atom of it, which is too close to rank. That compares the best order of each sort on the structure and k-points of the search's rougher runs, and so leaves out what each gains by relaxing."]}}